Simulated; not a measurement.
{"formula": "Ba3PuNb2O9", "space_group": "P-3m1", "property": "relaxed structure and formation energy", "method": {"name": "r²SCAN", "program": "dft", "known_error": "On compounds of Pa to Cm in our tests, with or without rVV10, it missed over 50 measured formation enthalpies by 0.07 to 0.08 eV per atom and 147 volumes by 2.2% on average."}, "notes": ["A learned potential took the relaxation's first steps, and DFT finished it. No distortion of lower symmetry was looked for, except any that an order of spins or orbitals brings, so the crystal may be unstable against one.", "The values with spin–orbit coupling rest on a further run, with no atom moved and the spins started along c. All the others leave it out. With Pa to Cm we haven't tested the coupling's effect on the formation energy against measurement, and it can differ much between functionals and between programs.", "The hull is built from a list of measured and predicted phases of these elements, in the same method. Most of those were relaxed by a learned potential and then loosely by DFT, which in a few left the potential's cell as it was.", "In our tests the cohesive energies of 22 transition metals missed by 0.4 eV per atom on average, and a compound carries its elements' errors in proportion.", "In our tests the cohesive energies of Th to Cm missed by up to 1 eV per atom.", "The density takes Pu's mass number as 244.", "The states at the Fermi level are averaged over about 0.1 eV.", "A label such as Ba1 counts that element's sites, in the structure's order.", "The formation energy is relative to bcc Ba, distorted δ-Pu (not its usual form, antiferromagnetic in r²SCAN, unlike the real metal), bcc Nb and O₂ molecules.", "Our list of phases has no other structure of this formula, so none was compared.", "A partly filled 5f shell has several states in r²SCAN, and a calculation can end in one that is up to 0.1 eV per atom above the lowest, with another gap and another ranking of the magnetic orders.", "The moments on plutonium are the spins alone, without the orbital moment, which opposes the spin and is usually as large or larger. The real moments on plutonium, and their order, may be quite different, or they may vanish. With five 5f electrons plutonium's real moment is about 1 μB at most, and with six it is zero, so a larger spin here doesn't mean a larger real moment.", "Plutonium has no stable isotope, so this crystal is radioactive.", "r²SCAN puts the filled 5f levels of plutonium too high and the empty ones too low, which can close a gap.", "Without a U, r²SCAN can turn an insulating oxide or halide with moments into a metal.", "r²SCAN can give a metal moments that are too large, or that the real one lacks, and can choose the wrong order."], "values": {"formation_energy_eV_per_atom": -3.187, "energy_above_hull_meV_per_atom": 17, "cohesive_energy_eV_per_atom": 6.37, "band_gap_eV": 0.0, "states_at_fermi_level_per_eV_per_atom": 0.19, "unenhanced_sommerfeld_coefficient_mJ_per_K2_per_mol_of_atoms": 0.44, "density_g_per_cm3": 7.22, "volume_Å3_per_atom": 15.11, "magnetic_order": "antiferromagnetic", "kind_of_order_is_decided_in_this_method": true, "net_moment_μB_per_formula_unit": 0.0, "formation_energy_with_spin_orbit_eV_per_atom": -3.185, "band_gap_with_spin_orbit_eV": 0.0, "states_at_fermi_level_with_spin_orbit_per_eV_per_atom": 0.23, "dimensions_of_bonding": 3, "is_polar": false, "nearest_neighbours_Å": {"Nb–O": 1.98, "Pu–O": 2.28, "Ba–O": 2.92}, "neighbours": {"Ba1": "12 O (6 at 2.93 and 6 at 2.97 Å) [BaO₁₂ cuboctahedron]", "Ba2": "12 O (3 at 2.92, 6 at 2.97 and 3 at 3.20 Å) [BaO₁₂ cuboctahedron]", "Pu": "6 O at 2.28 Å [PuO₆ octahedron, angles 86 to 94°]", "Nb": "6 O (3 at 1.98 and 3 at 2.09 Å) [NbO₆ octahedron]", "O1": "2 Nb at 2.09 Å (180° apart) and 4 Ba (2 at 2.92 and 2 at 2.97 Å)", "O2": "1 Nb at 1.98 Å, 1 Pu at 2.28 Å and 4 Ba (1 at 2.93, 2 at 2.97 and 1 at 3.20 Å)"}, "shortest_distances_of_other_pairs_Å": {"Ba–Nb": 3.56, "Ba–Pu": 3.68}, "lowest_mixture_of_other_formulas": [{"formula": "Ba2PuNbO6", "space_group": "C2/m", "share_of_atoms": 0.667, "formation_energy_eV_per_atom": -3.249, "structure_is_from": "our own calculations"}, {"formula": "BaNbO3", "space_group": "Pm-3m", "share_of_atoms": 0.333, "formation_energy_eV_per_atom": -3.116, "structure_is_from": "the Materials Project"}], "energy_above_that_mixture_meV_per_atom": 17}, "structure": {"cell": {"a": 5.932, "c": 7.439}, "sites": [["Ba", "1a", 0, 0, 0], ["Ba", "2d", "1/3", "2/3", 0.3186], ["Pu", "1b", 0, 0, 0.5], ["Nb", "2d", "1/3", "2/3", 0.8397], ["O", "3e", 0.5, 0, 0], ["O", "6i", 0.1747, 0.8253, 0.6893]], "relaxed_in": "r²SCAN", "before_relaxation": {"source": "a calculated one from the Alexandria database", "space_group": "P-3m1", "cell": {"a": 6.015, "c": 7.404}, "sites": [["Ba", "1a", 0, 0, 0], ["Ba", "2d", "1/3", "2/3", 0.3267], ["Pu", "1b", 0, 0, 0.5], ["Nb", "2d", "1/3", "2/3", 0.8393], ["O", "3e", 0.5, 0, 0], ["O", "6i", 0.1745, 0.8255, 0.6809]]}}, "notes_on_the_results": {"notes": ["Through its 12 O, Ba1 shares faces with 6 Ba, 2 Pu and 6 Nb, and corners with 12 Ba. Through its 12 O, Ba2 shares faces with 6 Ba, 3 Pu and 5 Nb, and corners with 12 Ba. Through its 6 O, Pu shares faces with 8 Ba, and corners with 6 Nb. Through its 6 O, Nb shares faces with 8 Ba, and corners with 3 Pu and 3 Nb (Nb–O–Nb 180°)."]}, "run_times": {"relaxation_and_ground_state": ["The learned potential PET-OMat, first guess at the structure, which DFT may not use (15 atoms): 11 s on 4 vCPUs (AMD EPYC).", "r²SCAN single point, 5 runs (15 atoms, spin-polarised): from 31 s (100 k-points, light settings) to 74 s (144 k-points, light settings) on 4 vCPUs (Intel Xeon), summing to 4.6 min.", "r²SCAN single point, 16 runs (spin-polarised): from 7 s (30 atoms, 50 k-points, light settings) to 57 s (30 atoms, 243 k-points) on 16 vCPUs, summing to 7.4 min.", "r²SCAN relaxation (15 atoms, 240 k-points, spin-polarised, 9 steps): 93 s on 16 vCPUs (Intel Xeon).", "r²SCAN single point with band energies (30 atoms, 243 k-points, bands at 99 k-points, spin-polarised): 91 s on 16 vCPUs (Intel Xeon).", "r²SCAN single point with density of states (30 atoms, 50 k-points, 400-point k-mesh for the density of states, spin-polarised): 26 s on 16 vCPUs (Intel Xeon).", "r²SCAN+SOC single point with density of states (30 atoms, 50 k-points, 400-point k-mesh for the density of states): 4.5 min on 16 vCPUs (AMD EPYC).", "Together these used 4.4 vCPU-hours."]}}